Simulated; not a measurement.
{"formula": "La4SnAsTe2", "space_group": "P2/m", "property": "Mössbauer parameters", "of": {"nucleus": "119Sn"}, "method": {"name": "r²SCAN+rVV10", "program": "dft", "known_error": "In our tests its isomer shifts missed 27 measured ones by 0.12 mm/s on average, and its splittings were typically a quarter off, and too large for tin(II)."}, "notes": ["The parameters are for atoms at rest. Velocities are for the γ ray of 23.87 keV. The splitting has the sign of eQVzz, for the excited level's tabulated quadrupole moment Q of −132 mb (Stone, IAEA, INDC(NDS)-0833, 2021).", "The isomer shift is against CaSnO₃ or SnO₂, from the density at the nucleus by a straight line that is fitted to the measured shifts of 27 sites. How well it ranks similar crystals hasn't been tested.", "Spin–orbit coupling is left out, which can move the gradients at and beside Sn and Te. In our tests it moved some heavy elements' by next to nothing, and Bi's in Bi₂Se₃ by over half."], "structure": {"cell": {"a": 7.849, "b": 4.535, "c": 7.916, "beta": 109.33}, "sites": [["La", "2m", 0.2626, 0, 0.7709], ["La", "2n", 0.2512, 0.5, 0.2351], ["Sn", "1a", 0, 0, 0], ["As", "1e", 0.5, 0.5, 0], ["Te", "1f", 0, 0.5, 0.5], ["Te", "1g", 0.5, 0, 0.5]], "relaxed_in": "r²SCAN+rVV10", "starting_structure": "a calculated one from the Alexandria database"}, "values": {"sites": {"Sn": {"isomer_shift_mm_per_s": 1.99, "quadrupole_splitting_mm_per_s": -0.14, "Vzz_1e21_V_per_m2": 1.69, "asymmetry": 0.24, "Vzz_axis": "at 67° to its shortest bond (to La)"}}}, "ground_state": {"method": "r²SCAN+rVV10", "program": "dft", "energy_above_hull_meV_per_atom": 12, "magnetic_order": "none"}, "notes_on_the_results": {"notes": ["By Löwdin's projections, Sn's valence shell holds 1.38 s and 3.24 p electrons, of which the p orbital along the axis of Vzz holds 1.09 electrons, and the two across it 1.08 each on average. These counts move charge from anions to cations, so they compare only between sites with like neighbours, and to about 0.03 electron. In our tests an imbalance of under 0.2 electron followed the gradient poorly. In a few test crystals an s electron was worth about +3.6 mm/s of shift, and a p electron −0.4."]}, "run_times": {"this_property": ["r²SCAN+rVV10 single point with electric field gradients, 2 runs (8 atoms): 23 s (686 k-points) and 48 s (1,458 k-points) on 16 vCPUs (AMD EPYC).", "r²SCAN+rVV10 single point (8 atoms, 336 k-points): 19 s on 16 vCPUs (AMD EPYC).", "Together these used 24 vCPU-minutes."]}}